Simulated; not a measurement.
{"formula": "Y2TiCo2", "space_group": "Immm", "property": "magnetocrystalline anisotropy and orbital moments", "method": {"name": "r²SCAN with spin–orbit coupling, in the projected form, by second variation, summed by tetrahedra", "program": "dft", "known_error": "On 20 ferromagnetic metals in our tests, given their measured structures and orders, it had the measured easy direction for 16 and the anisotropy constant within a factor of two for 10, but another order can reverse its sign. r²SCAN has no unique form for spins that can tilt. On 60 random magnets with small cells, in the DFT code but with smearing, older PAW data and coarser k-meshes, the spin–orbit part in its multicollinear form, which we trust less, differed from the projected form's by a median of 21%, and had the other sign for 6. In the projected form, second variation came within 10% of self-consistent runs for 56 of the 58 of those that had both."}, "notes": ["In the calculated order, spins are parallel out to 2.39 Å, and opposed in all of the Co–Ti pairs at 2.48 Å and in none of the Co–Co pairs at 3.14 Å. The real crystal's pattern can be another.", "The anisotropy is for 0 K, and includes the dipolar energy. We haven't tested the orbital moments against measurements.", "The remaining notes are on the crystal's structure and ground state.", "r²SCAN puts the magnetic metals Cr, Fe and Co too low in energy beside many of their compounds, so one that has been made can seem unstable, most of all where that element is among its competing phases.", "r²SCAN can give a metal moments that are too large, or that the real one lacks, and can choose the wrong order."], "caution": "The crystal's structure or ground state is in some doubt; see the notes after the results.", "structure": {"cell": {"a": 3.831, "b": 5.532, "c": 9.127}, "sites": [["Y", "4i", 0, 0, 0.2981], ["Ti", "2b", 0, 0.5, 0.5], ["Co", "4g", 0, 0.2837, 0]], "relaxed_in": "r²SCAN", "starting_structure": "a calculated one from the Alexandria database"}, "values": {"anisotropy_constant_MJ_per_m3": 0.11, "anisotropy_energy_meV_per_magnetic_atom": 0.023, "easy_axis": "c", "hard_axis": "a", "direction_is_clear_of_the_k_point_error": true, "orbital_moments_μB": {"spins along c": {"Y": -0.002, "Ti": -0.017, "Co": 0.048}, "spins along b": {"Y": -0.004, "Ti": -0.026, "Co": 0.052}}}, "ground_state": {"method": "r²SCAN", "program": "dft", "energy_above_hull_meV_per_atom": 129, "magnetic_order": "antiferromagnetic", "kind_of_order_is_decided_in_this_method": false}, "notes_on_the_results": {"notes": ["Spin–orbit coupling is added to the collinear state by second variation. In r²SCAN the spin moments within atomic spheres are Y ±0.05, Ti ±0.91, Co ±1.05 μB. The magnetic atoms are taken to be those of Ti and Co.", "The easiest direction is c. Spins along b cost 0.0230 meV per magnetic atom more, and along a, the hardest, 0.0271. The barrier between the first two is K = 0.114 MJ/m³, to within about 0.016 from the k-points and how they are summed.", "In meV per magnetic atom, the energy along b less that along c is made of +0.0153 from spin–orbit coupling in second variation with smearing, +0.0066 from removing the smearing and +0.0011 from the dipolar fields between the atoms (without a sample's shape). Half the change in each element's spin–orbit energy is Y −0.0118, Ti −0.0001, Co +0.0276. That splits what two elements cause together equally between them, and would add up to the first part if second order were exact.", "Orbital moments are means over a site's atoms, projected on orthogonalised (Löwdin) atomic orbitals, in second variation, and positive where parallel to the atom's spin.", "The dipolar part is summed over the spin density of the run without spin–orbit coupling. It leaves out each atom's field on itself, taking an atom to be all the points that lie nearest to it.", "In its projected form, r²SCAN sees the spin density only along the direction that is being tested, so a tilt of the spins away from that direction has no exchange field.", "The finest k-mesh has 1,536 points. The directions' energies are summed on it by tetrahedra, which have no smearing but converge more slowly with the k-mesh. The density, the spin and orbital moments and the elements' shares have a Gaussian smearing of 0.1 eV. The PAW data and the cutoff, of 561 eV, are the defaults of the DFT code.", "The remaining notes are on the crystal's structure and ground state.", "The magnetic order is undecided, since the lowest states are too close to rank with confidence."]}, "run_times": {"this_property": ["r²SCAN single point (10 atoms, 192 k-points, spin-polarised): 20 s on 8 vCPUs (Intel Xeon).", "NumPy and SciPy, dipolar sum over the spin density: 4 s on 8 vCPUs (Intel Xeon).", "r²SCAN single point with force-theorem magnetic anisotropy, continued from the converged state (10 atoms, 192 k-points, 1,536-point k-mesh for the non-self-consistent bands, spin-polarised): 3.2 min on 8 vCPUs (Intel Xeon).", "Together these used 29 vCPU-minutes."]}}